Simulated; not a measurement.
{"material": "Si₀.₂₁₈₇₅Ge₀.₇₈₁₂₅/Si₀.₅Ge₀.₅ on Si₀.₅Ge₀.₅(001)", "family": "junctions of silicon, germanium and tin", "design": {"substrate": "Si0.5Ge0.5", "face": "001", "first": "Si0.21875Ge0.78125", "second": "Si0.5Ge0.5"}, "junction": "Si₀.₂₁₈₇₅Ge₀.₇₈₁₂₅/Si₀.₅Ge₀.₅ on Si₀.₅Ge₀.₅(001)", "substrate": "Si0.5Ge0.5", "face": "001", "method": "VASP. Each layer is strained to the substrate's lattice and relaxed in r²SCAN+rVV10. Its band edges are HSE06's, plus the shift that spin–orbit coupling gives the valence edge in r²SCAN. A superlattice of the two, relaxed in r²SCAN, lines them up. An alloy's conduction edge is the centre of its lowest unfolded valley. Its valence edge comes from the centre of its cell's three top levels, split again by the standard three-band formula, with its parents' calculated splitting under this strain and the cell's own strength of spin–orbit coupling.", "check_against_measurements": {"summary": "Against 19 measured junctions on (001), the barrier for holes missed by 0.10 eV on average, which passed narrowly. Most were measured by only one laboratory each, 17 have pure silicon as one side, and only three differ in tin, by up to 10%. The four barriers for electrons all join silicon to alloys with at most 35% germanium, so those in germanium-rich or tin alloys are unchecked, as are junctions of germanium with its tin alloys, the (110) face and the gaps.", "properties": {"barrier for holes": {"bar": "met", "least_change_taken_as_resolved": "0.2 eV"}, "barrier for electrons": {"bar": "missed, with only four measured junctions against the six needed, though those were 0.05 eV off on average", "least_change_taken_as_resolved": "0.2 eV"}}}, "limits": "The atoms are at rest and the interfaces abrupt. Each layer is taken as coherent and uniform, whether or not it could be grown so. This method's gaps are mostly too small, by up to about 0.3 eV in cubic III–V compounds, 0.5 in cubic II–VI ones and 0.9 in ZnO, so it can close a narrow gap that is really open. Against the centre of the top levels in cells of 256 atoms, in r²SCAN without spin–orbit coupling, an alloy's valence edge was mostly within 0.04 eV, but up to 0.12 too low in alloys of very unlike anions, whose highest, partly localised level lay up to 0.18 above it. The small cell also mixes the valleys, so the conduction edge can lie 0.3 eV above the cell's lowest level, and is then uncertain by about 0.1.", "definition": "A barrier is the step in energy that a carrier meets in passing from the first layer into the second, as the mean of the superlattice's two interfaces. For electrons it is the second layer's conduction edge less the first's, and for holes the first layer's valence edge less the second's.", "barriers_eV": {"HSE06": {"electrons": -0.16, "holes": 0.274}, "HSE06 with spin–orbit coupling": {"electrons": -0.16, "holes": 0.297}}, "alignment_as_calculated": "of type II, with electrons in the second layer and holes in the first, whose edges lie 0.67 eV apart, though its smaller barrier is near enough to zero for the method's error to change the type", "first_layer": {"material": "Si0.21875Ge0.78125", "cell": "one special quasirandom structure of 32 atoms", "unstrained_a_by_Vegards_law_A": 5.602, "mean_strain_in_plane_percent": -1.09, "strain_along_growth_axis_percent": 0.66, "mean_tensile_stress_in_plane_GPa": -1.6, "mean_bond_lengths_A": {"Ge–Ge": 2.431, "Si–Ge": 2.391, "Si–Si": 2.36}, "band_gap_eV": {"HSE06": 0.912, "HSE06 with spin–orbit coupling": 0.832}, "HSE06_valleys_above_conduction_edge_eV": {"Δ": [0.0, 0.0, 0.15], "X": [0.14, 0.14, 0.24], "L": [0.17, 0.16, 0.16, 0.14], "Γ": [0.78]}, "splitting_of_top_two_valence_bands_from_its_parents_under_this_strain_eV": 0.082, "small_cells_own_highest_level_above_the_valence_edge_eV": -0.001, "structure_before_relaxing": {"cell_A": [[7.836, 0.0, 0.0], [0.0, 7.836, 0.0], [0.0, 0.0, 11.32]], "symbols": ["Ge", "Si", "Ge", "Si", "Ge", "Si", "Ge", "Si", "Ge", "Ge", "Si", "Ge", "Ge", "Ge", "Ge", "Ge", "Si", "Si", "Ge", "Ge", "Ge", "Ge", "Ge", "Ge", "Ge", "Ge", "Ge", "Ge", "Ge", "Ge", "Ge", "Ge"], "positions_A": [[0.0, 0.0, 0.707], [1.959, 0.0, 2.122], [1.959, 1.959, 3.537], [0.0, 1.959, 4.952], [0.0, 0.0, 6.367], [1.959, 0.0, 7.782], [1.959, 1.959, 9.197], [0.0, 1.959, 10.612], [0.0, 3.918, 0.707], [1.959, 3.918, 2.122], [1.959, 5.877, 3.537], [0.0, 5.877, 4.952], [0.0, 3.918, 6.367], [1.959, 3.918, 7.782], [1.959, 5.877, 9.197], [0.0, 5.877, 10.612], [3.918, 0.0, 0.707], [5.877, 0.0, 2.122], [5.877, 1.959, 3.537], [3.918, 1.959, 4.952], [3.918, 0.0, 6.367], [5.877, 0.0, 7.782], [5.877, 1.959, 9.197], [3.918, 1.959, 10.612], [3.918, 3.918, 0.707], [5.877, 3.918, 2.122], [5.877, 5.877, 3.537], [3.918, 5.877, 4.952], [3.918, 3.918, 6.367], [5.877, 3.918, 7.782], [5.877, 5.877, 9.197], [3.918, 5.877, 10.612]]}, "structure_after_relaxing": {"cell_A": [[7.836, 0.0, 0.0], [0.0, 7.836, 0.0], [0.0, 0.0, 11.277]], "symbols": ["Ge", "Si", "Ge", "Si", "Ge", "Si", "Ge", "Si", "Ge", "Ge", "Si", "Ge", "Ge", "Ge", "Ge", "Ge", "Si", "Si", "Ge", "Ge", "Ge", "Ge", "Ge", "Ge", "Ge", "Ge", "Ge", "Ge", "Ge", "Ge", "Ge", "Ge"], "positions_A": [[0.004, 0.022, 0.733], [1.976, -0.016, 2.115], [1.936, 1.928, 3.519], [0.005, 1.942, 4.922], [0.031, 0.023, 6.338], [1.951, 0.008, 7.753], [1.936, 1.924, 9.175], [0.009, 1.945, 10.585], [0.01, 3.895, 0.681], [1.951, 3.937, 2.138], [1.958, 5.908, 3.492], [0.029, 5.894, 4.899], [0.004, 3.896, 6.302], [1.954, 3.91, 7.758], [1.959, 5.911, 9.146], [0.004, 5.89, 10.578], [3.914, 0.001, 0.759], [5.86, 0.007, 2.093], [5.9, 1.922, 3.525], [3.914, 1.947, 4.928], [3.888, 0.001, 6.367], [5.886, 0.005, 7.748], [5.9, 1.951, 9.199], [3.909, 1.921, 10.607], [3.909, 3.917, 0.711], [5.886, 3.909, 2.114], [5.877, 5.911, 3.495], [3.888, 5.89, 4.905], [3.914, 3.919, 6.332], [5.881, 3.914, 7.753], [5.877, 5.885, 9.169], [3.913, 5.915, 10.601]]}}, "second_layer": {"material": "Si0.5Ge0.5", "cell": "one special quasirandom structure of 32 atoms", "unstrained_a_by_Vegards_law_A": 5.541, "mean_strain_in_plane_percent": 0.0, "strain_along_growth_axis_percent": -0.26, "mean_tensile_stress_in_plane_GPa": 0.2, "mean_bond_lengths_A": {"Ge–Ge": 2.439, "Si–Ge": 2.396, "Si–Si": 2.359}, "band_gap_eV": {"HSE06": 1.027, "HSE06 with spin–orbit coupling": 0.968}, "HSE06_valleys_above_conduction_edge_eV": {"Δ": [0.06, 0.06, 0.0], "X": [0.2, 0.2, 0.13], "L": [0.46, 0.46, 0.46, 0.46], "Γ": [1.49]}, "splitting_of_top_two_valence_bands_from_its_parents_under_this_strain_eV": 0.0, "small_cells_own_highest_level_above_the_valence_edge_eV": 0.003, "structure_before_relaxing": {"cell_A": [[7.836, 0.0, 0.0], [0.0, 7.836, 0.0], [0.0, 0.0, 11.082]], "symbols": ["Ge", "Si", "Ge", "Ge", "Ge", "Ge", "Si", "Ge", "Si", "Si", "Si", "Ge", "Si", "Ge", "Ge", "Ge", "Ge", "Si", "Si", "Si", "Ge", "Ge", "Ge", "Si", "Si", "Si", "Ge", "Si", "Si", "Ge", "Si", "Si"], "positions_A": [[0.0, 0.0, 0.693], [1.959, 0.0, 2.078], [1.959, 1.959, 3.463], [0.0, 1.959, 4.848], [0.0, 0.0, 6.234], [1.959, 0.0, 7.619], [1.959, 1.959, 9.004], [0.0, 1.959, 10.389], [0.0, 3.918, 0.693], [1.959, 3.918, 2.078], [1.959, 5.877, 3.463], [0.0, 5.877, 4.848], [0.0, 3.918, 6.234], [1.959, 3.918, 7.619], [1.959, 5.877, 9.004], [0.0, 5.877, 10.389], [3.918, 0.0, 0.693], [5.877, 0.0, 2.078], [5.877, 1.959, 3.463], [3.918, 1.959, 4.848], [3.918, 0.0, 6.234], [5.877, 0.0, 7.619], [5.877, 1.959, 9.004], [3.918, 1.959, 10.389], [3.918, 3.918, 0.693], [5.877, 3.918, 2.078], [5.877, 5.877, 3.463], [3.918, 5.877, 4.848], [3.918, 3.918, 6.234], [5.877, 3.918, 7.619], [5.877, 5.877, 9.004], [3.918, 5.877, 10.389]]}, "structure_after_relaxing": {"cell_A": [[7.836, 0.0, 0.0], [0.0, 7.836, 0.0], [0.0, 0.0, 11.053]], "symbols": ["Ge", "Si", "Ge", "Ge", "Ge", "Ge", "Si", "Ge", "Si", "Si", "Si", "Ge", "Si", "Ge", "Ge", "Ge", "Ge", "Si", "Si", "Si", "Ge", "Ge", "Ge", "Si", "Si", "Si", "Ge", "Si", "Si", "Ge", "Si", "Si"], "positions_A": [[0.0, -0.0, 0.748], [1.976, -0.028, 2.099], [1.989, 1.974, 3.428], [-0.031, 1.99, 4.814], [-0.0, 0.0, 6.221], [1.977, 0.031, 7.628], [1.989, 1.977, 9.006], [0.031, 1.989, 10.385], [0.0, 3.918, 0.743], [1.973, 3.946, 2.046], [1.99, 5.862, 3.428], [0.031, 5.846, 4.814], [-0.0, 3.918, 6.218], [1.974, 3.888, 7.569], [1.989, 5.86, 9.006], [-0.031, 5.847, 10.385], [3.918, 0.0, 0.689], [5.86, 0.028, 2.099], [5.847, 1.974, 3.428], [3.946, 1.989, 4.813], [3.918, -0.0, 6.162], [5.859, -0.031, 7.628], [5.848, 1.976, 9.006], [3.89, 1.989, 10.383], [3.918, 3.918, 0.689], [5.863, 3.89, 2.046], [5.847, 5.862, 3.428], [3.89, 5.847, 4.813], [3.918, 3.918, 6.164], [5.862, 3.948, 7.569], [5.847, 5.859, 9.006], [3.946, 5.847, 10.383]]}}, "superlattice_before_relaxing": {"cell_A": [[7.836, 0.0, 0.0], [0.0, 7.836, 0.0], [0.0, 0.0, 33.495]], "symbols": ["Ge", "Si", "Ge", "Si", "Ge", "Si", "Ge", "Si", "Ge", "Ge", "Si", "Ge", "Ge", "Ge", "Ge", "Ge", "Si", "Si", "Ge", "Ge", "Ge", "Ge", "Ge", "Ge", "Ge", "Ge", "Ge", "Ge", "Ge", "Ge", "Ge", "Ge", "Ge", "Si", "Ge", "Si", "Ge", "Ge", "Si", "Ge", "Si", "Si", "Ge", "Ge", "Ge", "Ge", "Ge", "Ge", "Ge", "Si", "Ge", "Ge", "Ge", "Ge", "Si", "Ge", "Si", "Si", "Si", "Ge", "Si", "Ge", "Ge", "Ge", "Ge", "Si", "Si", "Si", "Ge", "Ge", "Ge", "Si", "Si", "Si", "Ge", "Si", "Si", "Ge", "Si", "Si", "Ge", "Si", "Ge", "Ge", "Si", "Si", "Si", "Ge", "Ge", "Si", "Si", "Si", "Si", "Si", "Ge", "Si"], "positions_A": [[0.004, 0.022, 0.733], [1.976, 7.82, 2.115], [1.936, 1.928, 3.519], [0.005, 1.942, 4.922], [0.031, 0.023, 6.338], [1.951, 0.008, 7.753], [1.936, 1.924, 9.175], [0.009, 1.945, 10.585], [0.01, 3.895, 0.681], [1.951, 3.937, 2.138], [1.958, 5.908, 3.492], [0.029, 5.894, 4.899], [0.004, 3.896, 6.302], [1.954, 3.91, 7.758], [1.959, 5.911, 9.146], [0.004, 5.89, 10.578], [3.914, 0.001, 0.759], [5.86, 0.007, 2.093], [5.9, 1.922, 3.525], [3.914, 1.947, 4.928], [3.888, 0.001, 6.367], [5.886, 0.005, 7.748], [5.9, 1.951, 9.199], [3.909, 1.921, 10.607], [3.909, 3.917, 0.711], [5.886, 3.909, 2.114], [5.877, 5.911, 3.495], [3.888, 5.89, 4.905], [3.914, 3.919, 6.332], [5.881, 3.914, 7.753], [5.877, 5.885, 9.169], [3.913, 5.915, 10.601], [0.004, 0.022, 12.01], [1.976, 7.82, 13.392], [1.936, 1.928, 14.797], [0.005, 1.942, 16.199], [0.01, 3.895, 11.959], [1.951, 3.937, 13.415], [1.958, 5.908, 14.769], [0.029, 5.894, 16.177], [3.914, 0.001, 12.036], [5.86, 0.007, 13.371], [5.9, 1.922, 14.802], [3.914, 1.947, 16.206], [3.909, 3.917, 11.988], [5.886, 3.909, 13.391], [5.877, 5.911, 14.773], [3.888, 5.89, 16.183], [0.0, 7.836, 17.664], [1.976, 7.808, 19.015], [1.989, 1.974, 20.344], [7.806, 1.99, 21.73], [7.836, 0.0, 23.137], [1.977, 0.031, 24.544], [1.989, 1.977, 25.922], [0.031, 1.989, 27.301], [0.0, 3.918, 17.659], [1.973, 3.946, 18.962], [1.99, 5.862, 20.344], [0.031, 5.846, 21.731], [0.0, 3.918, 23.134], [1.974, 3.888, 24.485], [1.989, 5.86, 25.923], [7.805, 5.847, 27.301], [3.918, 0.0, 17.605], [5.86, 0.028, 19.015], [5.847, 1.974, 20.344], [3.946, 1.989, 21.729], [3.918, 0.0, 23.078], [5.859, 7.806, 24.544], [5.848, 1.976, 25.923], [3.89, 1.989, 27.299], [3.918, 3.918, 17.605], [5.863, 3.89, 18.962], [5.847, 5.862, 20.344], [3.89, 5.847, 21.729], [3.918, 3.918, 23.08], [5.862, 3.948, 24.485], [5.847, 5.859, 25.922], [3.946, 5.847, 27.299], [0.0, 7.836, 28.717], [1.976, 7.808, 30.068], [1.989, 1.974, 31.397], [7.806, 1.99, 32.783], [0.0, 3.918, 28.711], [1.973, 3.946, 30.015], [1.99, 5.862, 31.397], [0.031, 5.846, 32.783], [3.918, 0.0, 28.658], [5.86, 0.028, 30.068], [5.847, 1.974, 31.397], [3.946, 1.989, 32.782], [3.918, 3.918, 28.658], [5.863, 3.89, 30.015], [5.847, 5.862, 31.397], [3.89, 5.847, 32.782]]}, "superlattice_after_relaxing": {"cell_A": [[7.836, 0.0, 0.0], [0.0, 7.836, 0.0], [0.0, 0.0, 33.495]], "symbols": ["Ge", "Si", "Ge", "Si", "Ge", "Si", "Ge", "Si", "Ge", "Ge", "Si", "Ge", "Ge", "Ge", "Ge", "Ge", "Si", "Si", "Ge", "Ge", "Ge", "Ge", "Ge", "Ge", "Ge", "Ge", "Ge", "Ge", "Ge", "Ge", "Ge", "Ge", "Ge", "Si", "Ge", "Si", "Ge", "Ge", "Si", "Ge", "Si", "Si", "Ge", "Ge", "Ge", "Ge", "Ge", "Ge", "Ge", "Si", "Ge", "Ge", "Ge", "Ge", "Si", "Ge", "Si", "Si", "Si", "Ge", "Si", "Ge", "Ge", "Ge", "Ge", "Si", "Si", "Si", "Ge", "Ge", "Ge", "Si", "Si", "Si", "Ge", "Si", "Si", "Ge", "Si", "Si", "Ge", "Si", "Ge", "Ge", "Si", "Si", "Si", "Ge", "Ge", "Si", "Si", "Si", "Si", "Si", "Ge", "Si"], "positions_A": [[0.005, -0.007, 0.731], [1.988, 7.819, 2.092], [1.941, 1.926, 3.503], [0.004, 1.941, 4.904], [0.032, 0.024, 6.328], [1.949, 0.009, 7.752], [1.934, 1.92, 9.18], [0.011, 1.942, 10.594], [0.003, 3.923, 0.695], [1.965, 3.936, 2.12], [1.97, 5.909, 3.475], [0.033, 5.896, 4.881], [0.004, 3.895, 6.291], [1.952, 3.907, 7.759], [1.958, 5.913, 9.149], [0.005, 5.893, 10.588], [3.914, 0.001, 0.701], [5.848, -0.003, 2.07], [5.896, 1.918, 3.502], [3.916, 1.944, 4.92], [3.887, 0.003, 6.368], [5.888, 0.006, 7.747], [5.901, 1.949, 9.206], [3.907, 1.918, 10.617], [3.915, 3.916, 0.666], [5.872, 3.92, 2.108], [5.865, 5.917, 3.493], [3.884, 5.892, 4.91], [3.914, 3.915, 6.33], [5.884, 3.913, 7.754], [5.878, 5.887, 9.174], [3.913, 5.919, 10.612], [0.004, 0.025, 12.03], [1.975, 7.819, 13.42], [1.934, 1.933, 14.82], [0.005, 1.968, 16.234], [0.013, 3.893, 11.963], [1.947, 3.939, 13.431], [1.954, 5.904, 14.796], [0.021, 5.87, 16.208], [3.913, 0.002, 12.058], [5.861, 0.012, 13.396], [5.902, 1.934, 14.826], [3.912, 1.976, 16.233], [3.906, 3.917, 11.999], [5.889, 3.906, 13.394], [5.882, 5.902, 14.78], [3.897, 5.862, 16.194], [0.003, 7.86, 17.637], [1.962, 7.817, 19.017], [1.983, 1.979, 20.342], [7.8, 1.993, 21.725], [7.835, 0.001, 23.133], [1.978, 0.032, 24.542], [1.991, 1.98, 25.923], [0.032, 1.996, 27.308], [0.004, 3.899, 17.588], [1.96, 3.937, 18.938], [1.977, 5.857, 20.325], [0.033, 5.843, 21.73], [-0.001, 3.917, 23.132], [1.976, 3.887, 24.479], [1.988, 5.857, 25.923], [7.804, 5.84, 27.309], [3.914, -0.008, 17.64], [5.873, 0.019, 19.009], [5.852, 1.98, 20.32], [3.951, 1.993, 21.712], [3.919, -0.001, 23.064], [5.858, 7.804, 24.543], [5.847, 1.979, 25.923], [3.89, 1.994, 27.301], [3.914, 3.927, 17.604], [5.876, 3.899, 18.929], [5.86, 5.857, 20.334], [3.888, 5.843, 21.706], [3.919, 3.919, 23.068], [5.86, 3.95, 24.48], [5.846, 5.856, 25.924], [3.947, 5.842, 27.302], [-0.0, 7.836, 28.715], [1.981, 7.805, 30.056], [1.998, 1.954, 31.399], [7.817, 1.951, 32.778], [-0.0, 3.918, 28.739], [1.983, 3.948, 30.042], [2.001, 5.881, 31.412], [0.024, 5.884, 32.767], [3.919, 0.001, 28.648], [5.856, 0.032, 30.059], [5.838, 1.954, 31.42], [3.935, 1.928, 32.815], [3.919, 3.917, 28.671], [5.854, 3.886, 30.045], [5.836, 5.882, 31.401], [3.897, 5.906, 32.816]]}, "run_times": ["r²SCAN+rVV10 relaxation of a strained layer in VASP, 2 runs (32 atoms): 937 to 1,822 s each on 16 vCPUs (AMD EPYC).", "r²SCAN and HSE06 levels of a strained layer in VASP, 2 runs (32 atoms): 923 to 3,134 s each on 16 vCPUs (AMD EPYC).", "r²SCAN levels of a strained layer, without and with spin–orbit coupling, in VASP, 2 runs (32 atoms): 814 to 1,109 s each on 16 vCPUs (AMD EPYC).", "r²SCAN relaxation of the superlattice in VASP (96 atoms): 2,250 s on 60 vCPUs (AMD EPYC)."]}